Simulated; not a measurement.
{"formula": "C7H5NO5", "space_group": "P-1", "property": "effective masses", "method": {"name": "r²SCAN+rVV10 without spin–orbit coupling or phonons, as the bare bands' conductivity masses, averaged over each edge's carriers at 300 K", "program": "The DFT code and BoltzTraP2 26.3.1"}, "notes": ["A carrier's mass is the harmonic mean over directions.", "The distance to the next band is the least at one k-point, among the states within 0.1 eV of the edge.", "Coordinates of k are in the reciprocal axes of the conventional cell.", "The remaining notes are on the crystal's structure and ground state.", "In a crystal of molecules, the gap in r²SCAN+rVV10 was typically 35 to 45% narrower than by G₀W₀ in our tests."], "structure": {"cell": {"a": 5.031, "b": 8.6, "c": 9.19, "alpha": 61.97, "beta": 74.94, "gamma": 83.73}, "sites": [["C", "2i", 0.0637, 0.2053, 0.1983], ["C", "2i", 0.0731, 0.7085, 0.5802], ["C", "2i", 0.0989, 0.1971, 0.3471], ["C", "2i", 0.1497, 0.6911, 0.8753], ["C", "2i", 0.2478, 0.1097, 0.1171], ["C", "2i", 0.2822, 0.6044, 0.6527], ["C", "2i", 0.3209, 0.5966, 0.7985], ["H", "2i", 0.0518, 0.7424, 0.0612], ["H", "2i", 0.2606, 0.1184, 0.4047], ["H", "2i", 0.4113, 0.5286, 0.5963], ["H", "2i", 0.4808, 0.5153, 0.857], ["H", "2i", 0.4486, 0.0475, 0.8647], ["O", "2i", 0.1575, 0.194, 0.6321], ["O", "2i", 0.1949, 0.6396, 0.358], ["O", "2i", 0.1958, 0.6772, 0.0168], ["O", "2i", 0.2343, 0.1271, 0.977], ["O", "2i", 0.4238, 0.0077, 0.2018], ["N", "2i", 0.0339, 0.7181, 0.4261]], "relaxed_in": "r²SCAN+rVV10", "starting_structure": "a measured one from the Crystallography Open Database"}, "values": {"electron_mass_mₑ": 6.8, "electron_masses_by_direction_mₑ": {"at 11° from [011]": 4.8, "at 11° from a": 5.9, "at 18° from [11−1]": 16}, "electron_density_of_states_mass_mₑ": 7.8, "effective_density_of_conduction_states_at_300_K_per_cm3": 5.4e+20, "conduction_bottom_at": "near k = (−0.42, 0.51, 0.18)", "distance_to_the_next_conduction_band_eV": 0.01, "hole_mass_mₑ": 4.3, "hole_masses_by_direction_mₑ": {"at 14° from a": 2.6, "at 18° from b": 5.0, "at 14° from [11−1]": 9.8}, "hole_density_of_states_mass_mₑ": 4.0, "effective_density_of_valence_states_at_300_K_per_cm3": 2e+20, "valence_top_at": "zone-boundary point k = (0.5, −0.5, 0)", "distance_to_the_next_valence_band_eV": 0.04}, "ground_state": {"method": "r²SCAN+rVV10", "program": "dft", "energy_above_hull_meV_per_atom": 349, "magnetic_order": "none"}, "notes_on_the_results": {"on_the_method": {"known_error": "We have no test on crystals of molecules or on bands as narrow as its electrons' and holes', whose masses depend strongly on the functional, and whose real carriers often hop as small polarons."}}, "run_times": {"this_property": ["r²SCAN+rVV10 single point with band energies, 6 runs (36 atoms, 45 k-points): from 7 s (bands at 1 k-point) to 22 s (bands at 320 k-points) on 16 vCPUs (AMD EPYC), summing to 92 s.", "BoltzTraP2, band interpolation and Boltzmann transport (36 atoms, 4 bands, 445 irreducible k-points): 5 s on 4 vCPUs (Intel Xeon).", "Together these used 25 vCPU-minutes."]}}